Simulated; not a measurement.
{"formula": "Sr2PtGe3", "space_group": "Fmmm", "property": "plasma frequency and Fermi velocity", "method": {"name": "r²SCAN", "program": "The DFT code and BoltzTraP2 26.3.1", "known_error": "In our tests on 28 metals, its plasma frequencies missed the measured ones by 13% in the median and were mostly too high, most of all in the magnets Fe and FeSn, at 1.7 and 2.6 times the measured."}, "notes": ["BoltzTraP2 interpolated the bands from 832 irreducible k-points. The sums over the Fermi surface are at 300 K, without spin–orbit coupling. The plasma frequency is Drude's, unscreened. All electrons are taken to have one mean free path λ, which isn't calculated. Correlations that make electrons heavier are left out."], "values": {"plasma_frequency_eV": 3.03, "rms_fermi_velocity_1e5_m_per_s": 5.03, "resistivity_times_mean_free_path_1e-16_ohm_m2": 28.2, "lowest_plasma_frequency_eV": 1.87, "highest_plasma_frequency_eV": 3.64, "resistivity_times_mean_free_path_along_best_axis_1e-16_ohm_m2": 20.1, "resistivity_times_mean_free_path_along_worst_axis_1e-16_ohm_m2": 61.7}, "structure": {"cell": {"a": 8.559, "b": 9.272, "c": 14.833}, "sites": [["Sr", "8f", 0.25, 0.25, 0.25], ["Sr", "8h", 0, 0.2458, 0], ["Pt", "8i", 0, 0, 0.167], ["Ge", "8i", 0, 0, 0.3313], ["Ge", "16n", 0.2474, 0, 0.0846]], "relaxed_in": "r²SCAN", "starting_structure": "a calculated one from the Alexandria database"}, "ground_state": {"method": "r²SCAN", "program": "dft", "energy_above_hull_meV_per_atom": 0, "magnetic_order": "none"}, "notes_on_the_results": {"notes": ["The plasma frequency is 3.64 eV along c, 3.28 along a and 1.87 along b, with a root mean square of 3.03. On their own k-mesh, these sums have 0.34 states per eV and atom at the Fermi level.", "The resistivity times λ is 20.1 × 10⁻¹⁶ Ω m² along c, 24.8 along a and 61.7 along b, with a harmonic mean of 28.2."]}, "run_times": {"this_property": ["r²SCAN single point with band energies, 7 runs (12 atoms, 189 k-points): from 9 s (bands at 54 k-points) to 41 s (bands at 320 k-points) on 16 vCPUs (AMD EPYC), summing to 3.5 min.", "BoltzTraP2, band interpolation and Boltzmann transport, 4 runs (12 atoms, 5 bands): from 4 s (54 irreducible k-points) to 10 s (832 irreducible k-points) on 4 vCPUs (AMD EPYC), summing to 23 s.", "Together these used 57 vCPU-minutes."]}}